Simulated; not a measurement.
{"formula": "Ba3MgRe2O9", "space_group": "P-3m1", "property": "band gap", "method": {"name": "HSE06, without phonons or spin–orbit coupling", "program": "dft", "known_error": "In our one test on a magnet of a 4d or 5d metal HSE06's gap was about 2 eV wider than the measured one, and in 44 magnetic insulators of 3d metals it missed by 0.7 eV on average."}, "notes": ["Whether the gap is direct is judged in the zone of the magnetic cell, which is twice as large as the crystal's primitive cell and folds its bands.", "HSE06 with spin–orbit coupling isn't set up here for magnets.", "Spin–orbit coupling, which is left out, may change this gap.", "An atomic sphere holds only a third to three quarters of a 4d or 5d ion's spin.", "The remaining notes are on the crystal's structure and ground state.", "The ground state's two gaps alone don't show whether spin–orbit coupling has inverted the bands.", "The magnetic orders were compared without spin–orbit coupling, which is strong on Re, and can change which is lowest.", "r²SCAN can choose the wrong magnetic order, or give one to a crystal that really has none."], "caution": "Some of these results are doubtful; see the notes after them.", "structure": {"cell": {"a": 5.712, "c": 7.004}, "sites": [["Ba", "1a", 0, 0, 0], ["Ba", "2d", "1/3", "2/3", 0.342], ["Mg", "1b", 0, 0, 0.5], ["Re", "2d", "1/3", "2/3", 0.8344], ["O", "3e", 0.5, 0, 0], ["O", "6i", 0.1731, 0.8269, 0.6769]], "relaxed_in": "r²SCAN", "starting_structure": "a calculated one, made by putting other elements into a structure from the Materials Project or the Crystallography Open Database and relaxing it with the learned potential PET-OMat"}, "values": {"band_gap_eV": 1.19, "gap_type": "indirect, but nearly direct", "least_direct_gap_eV": 1.21, "band_gap_with_spin_orbit_eV": null, "sizes_of_the_largest_moments_within_atomic_spheres_μB": {"Re": 0.79, "O": 0.12}}, "ground_state": {"method": "r²SCAN", "program": "dft", "energy_above_hull_meV_per_atom": 10, "band_gap_eV": 0.12, "band_gap_with_spin_orbit_eV": 0.13, "magnetic_order": "antiferromagnetic"}, "notes_on_the_results": {"notes": ["HSE06's state is the lower of two that were found with the d or f orbitals filled differently, by 4 meV per atom.", "HSE06 can hold up moments and open a false gap in a compound of a 4d or 5d metal that is really a metal, as many ruthenates and molybdates are.", "The remaining notes are on the crystal's structure and ground state.", "In its magnetic order, a distortion strains the crystal by up to 1.6% and shifts atoms by up to 0.02 Å, which is averaged out in the structure that is given."]}, "run_times": {"this_property": ["HSE06 single point with band energies (30 atoms, 30 k-points, bands at 7 k-points, spin-polarised): 3.0 min on 16 vCPUs (Intel Xeon).", "HSE06 single point with band energies, 3 runs (30 atoms, 30 k-points, spin-polarised): from 2.1 min (bands at 15 k-points) to 3.5 min (bands at 14 k-points) on 32 vCPUs (Intel Xeon), summing to 8.3 min.", "PBEsol+U single point, 6 runs (30 atoms, 9 k-points, spin-polarised): 16 to 24 s each on 4 vCPUs (Intel Xeon), summing to 2.0 min.", "PBEsol+U search for the lowest filling of the orbitals (30 atoms, 9 k-points, spin-polarised, light settings): 4.7 min on 4 vCPUs (Intel Xeon).", "Together these used 5.7 vCPU-hours."]}}